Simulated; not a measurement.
{"formula": "Ni5CoBr12", "space_group": "C2/m", "property": "relaxed structure and formation energy", "method": {"name": "r²SCAN+U+rVV10 (U = 2.4 eV on Ni and 2.3 eV on Co)", "program": "dft", "known_error": "On oxides and halides with a U in our tests, it missed measured formation enthalpies by 0.03 eV per atom and volumes by 2% on average. Its competing phases and elements may have used any of our builds. Put on one zero, their energies agreed within 0.13 meV per atom in nine of ten, but about one magnetic run in fifty ended in another state."}, "notes": ["A learned potential took the relaxation's first steps, and DFT finished it. No distortion of lower symmetry was looked for, except any that an order of spins or orbitals brings, so the crystal may be unstable against one.", "The hull is built from a list of measured and predicted phases of these elements, in the same method. Most of those were relaxed by a learned potential and then loosely by DFT, which in a few left the potential's cell as it was.", "The energies of the metals with a U, and of O₂, F₂ and Cl₂, each have a shift that is fitted to measured formation enthalpies.", "A label such as Ni1 counts that element's sites, in the structure's order.", "The formation energy is relative to Ni's fitted energy, Co's fitted energy and solid Br₂.", "Our list of phases has no other structure of this formula, so none was compared.", "In our tests on five chlorides and bromides, the gap in r²SCAN with a U was up to 1.5 eV too narrow.", "r²SCAN+U+rVV10 can choose the wrong magnetic order, or give one to a crystal that really has none."], "caution": "Some of these results are doubtful; see the notes after them.", "values": {"formation_energy_eV_per_atom": -0.668, "energy_above_hull_meV_per_atom": 0, "band_gap_eV": 2.47, "density_g_per_cm3": 5.07, "volume_Å3_per_atom": 23.85, "magnetic_order": "ferrimagnetic", "kind_of_order_is_decided_in_this_method": true, "net_moment_μB_per_formula_unit": 1.0, "dimensions_of_bonding": 2, "is_polar": false, "nearest_neighbours_Å": {"Ni–Br": 2.55, "Co–Br": 2.59}, "neighbours": {"Ni1, Ni2 and Ni3": "6 Br at 2.55 to 2.56 Å [NiBr₆ octahedron]", "Co": "6 Br at 2.59 Å [CoBr₆ octahedron]", "Br1 and Br4": "2 Ni at 2.55 Å and 1 Co at 2.59 Å", "Br2 and Br3": "3 Ni at 2.56 Å"}, "shortest_distances_of_other_pairs_Å": {"Ni–Ni": 3.67, "Ni–Co": 3.67}, "lowest_mixture_of_other_formulas": [{"formula": "NiBr2", "space_group": "R-3m", "share_of_atoms": 0.833, "formation_energy_eV_per_atom": -0.666, "structure_is_from": "the Materials Project"}, {"formula": "CoBr2", "space_group": "P-3m1", "share_of_atoms": 0.167, "formation_energy_eV_per_atom": -0.679, "structure_is_from": "the Materials Project"}], "energy_above_that_mixture_meV_per_atom": 0}, "structure": {"cell": {"a": 6.362, "b": 11.019, "c": 12.427, "beta": 80.18}, "sites": [["Ni", "2a", 0, 0, 0], ["Ni", "4g", 0, 0.3334, 0], ["Ni", "4h", 0, 0.1667, 0.5], ["Co", "2d", 0, 0.5, 0.5], ["Br", "4i", 0.1229, 0, 0.6175], ["Br", "4i", 0.2946, 0, 0.1165], ["Br", "8j", 0.2055, 0.1666, 0.8835], ["Br", "8j", 0.1298, 0.331, 0.6175]], "relaxed_in": "r²SCAN+U+rVV10 (U = 2.4 eV on Ni and 2.3 eV on Co)", "before_relaxation": {"source": "a calculated one from the Alexandria database", "space_group": "C2/m", "cell": {"a": 6.4, "b": 11.092, "c": 13.629, "beta": 90.04}, "sites": [["Ni", "2a", 0, 0, 0], ["Ni", "4g", 0, 0.3333, 0], ["Ni", "4h", 0, 0.1667, 0.5], ["Co", "2d", 0, 0.5, 0.5], ["Br", "4i", 0.1629, 0, 0.6035], ["Br", "4i", 0.3336, 0, 0.1025], ["Br", "8j", 0.1664, 0.1667, 0.8975], ["Br", "8j", 0.1686, 0.3315, 0.6035]]}}, "notes_on_the_results": {"notes": ["Through their 6 Br, Ni1 and Ni2 each share edges with 6 Ni. Through its 6 Br, Ni3 shares edges with 3 Ni and 3 Co. Through its 6 Br, Co shares edges with 6 Ni.", "The strongest bonds, judged by their lengths, form layers, and the shortest contact between those is Br–Br at 3.87 Å.", "Occupations of the d shells' natural orbitals, out of 1 for each spin, with U = 2.3 eV on Co and 2.4 eV on Ni: Ni1, majority 1.00 × 5 and minority 1.00 × 3, 0.20 × 2; Ni2, majority 1.00 × 5 and minority 1.00 × 3, 0.20 × 2; Ni3, majority 1.00 × 5 and minority 1.00 × 3, 0.20 × 2; Co, majority 1.00 × 5 and minority 0.99 × 2, 0.16 × 2, 0.03.", "The electrons with a U may settle in several states, and this is the lowest that a search found in this cell.", "Whether the band gap is direct is left open, since the calculated cell is nearly 3 copies of a smaller one, whose bands it folds together."]}, "run_times": {"relaxation_and_ground_state": ["The learned potential PET-OMat, first guess at the structure, which DFT may not use (18 atoms): 10 s on 4 vCPUs (AMD EPYC).", "r²SCAN+U+rVV10 single point, 56 runs (spin-polarised): from 5 s (18 atoms, 24 k-points) to 44 s (18 atoms, 60 k-points, light settings) on 16 vCPUs, summing to 14 min.", "r²SCAN+U+rVV10 single point, 3 runs (18 atoms, light settings): from 19 s to 24 s (both of those: 12 k-points, spin-polarised) on 4 vCPUs (Intel Xeon), summing to 64 s.", "r²SCAN+U+rVV10 search for the lowest filling of the orbitals, 3 runs (18 atoms, 9 k-points, spin-polarised, light settings): 46 s to 16 min each on 4 vCPUs (Intel Xeon), summing to 22 min.", "r²SCAN+U+rVV10 relaxation, 7 runs (spin-polarised): from 24 s (18 atoms, 24 k-points, 3 steps) to 48 s (18 atoms, 105 k-points, 2 steps) on 16 vCPUs, summing to 4.1 min.", "r²SCAN+U+rVV10 single point with band energies, 3 runs (18 atoms, 96 k-points, spin-polarised): from 11 s (bands at 17 k-points) to 53 s (bands at 65 k-points) on 16 vCPUs, summing to 1.9 min.", "Together these used 6.9 vCPU-hours."]}}